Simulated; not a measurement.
{"formula": "BaZn2Sn2", "space_group": "P4/nmm", "property": "Seebeck coefficient against doping and temperature", "of": {"carriers": "holes"}, "method": {"name": "Boltzmann equation at a constant relaxation time, on HSE06's bands with spin–orbit coupling, as our own script fitted them to its levels and r²SCAN's", "program": "The DFT code and BoltzTraP2 26.3.1", "known_error": "In our tests on five undoped semimetals at 300 K, it had the wrong sign in two, and missed the measured coefficients by 8 to 79 μV/K, while it gave another, Fe₂VAl, a false gap of about 1 eV. In later tests with the DFT code on ScAs and WSi₂, whose bands overlap by over 1 eV, it had the right signs, and missed their small coefficients by up to 7 μV/K. Our only test on a doped crystal whose bands overlap by over 0.1 eV in r²SCAN was Cu₃SbSe₄, which is really a semiconductor, and there it missed measured coefficients by up to 370 μV/K."}, "notes": ["Each mass is that of one parabolic band with as many holes and the same conductivity or Seebeck coefficient. Those are of the holes alone, and count the undoped crystal's own among them.", "The values without an axis are for grains of all orientations side by side.", "While one sign of carrier conducts, the coefficient depends on how the relaxation time changes with energy, and not on its length. The second set of values has scattering in proportion to the density of states, which in doped crystals missed measurements by more, nearly always falling short, and sometimes had the wrong sign. Among undoped semimetals it had the measured sign in CoSi, NbP, NbAs, TaAs and ScAs, but on r²SCAN's bands not in Fe₂VAl.", "Doping only moves the Fermi level in the static crystal's bands, which is crude at 10²¹ per cm³. Phonon drag and polarons are left out, and whether the crystal can be so doped or so heated isn't calculated."], "caution": "Some of these results are doubtful; see the notes after them.", "values": {"seebeck_coefficient_microvolt_per_K": null}, "structure": {"origin_choice": 2, "cell": {"a": 4.765, "c": 11.27}, "sites": [["Ba", "2c", 0.25, 0.25, 0.2421], ["Zn", "2a", 0.75, 0.25, 0], ["Zn", "2c", 0.25, 0.25, 0.6346], ["Sn", "2b", 0.75, 0.25, 0.5], ["Sn", "2c", 0.25, 0.25, 0.8723]], "relaxed_in": "r²SCAN", "starting_structure": "a measured one from the Crystallography Open Database"}, "ground_state": {"method": "r²SCAN", "program": "dft", "energy_above_hull_meV_per_atom": 0, "magnetic_order": "none"}, "notes_on_the_results": {"notes": ["The interpolation misses further points by about 21 meV, which is more than our check allows. So the figures are only a guide, and aren't counted as this crystal's values.", "The bands are r²SCAN's, corrected by a fit to HSE06's own levels at 48 k-points. Near the edges the fit misses a point that is left out of it by about 16 meV, on average.", "The bands have an overlap of 0.85 eV, against an overlap of 0.82 eV in r²SCAN with spin–orbit coupling. A narrow gap or an overlap can change much with the method, and these results with it. HSE06 was made self-consistent on a thin k-mesh, which can widen a narrow gap by about 0.05 eV.", "Within 0.3 eV of their top, the valence bands have maxima at Z (one valley), at Z (one valley, 0.19 eV lower) and at Γ (one valley, 0.23 eV lower). Valleys with a barrier of under 15 meV between them count as one.", "BoltzTraP2 interpolated the bands from 611 k-points that symmetry leaves distinct, and misses further points in and around the overlap by about 21 meV.", "If the real crystal has a gap, even HSE06 may leave it too narrow or closed, since the structure was relaxed without one, which can move the bonds that set it.", "The undoped crystal's own electrons and holes change the coefficient by 10 μV/K or more up to 10²¹ per cm³ at 300 K, up to 10²¹ at 600 K and up to 10²¹ at 900 K, and the second set's often at heavier doping and lower temperature too. Those values, of which some even have their sign reversed, hang on the overlap, and on giving electrons and holes the same relaxation time.", "The undoped values hang on the overlap, and the coefficient above all on the assumption that electrons and holes have the same relaxation time.", "No doping that was calculated gives the coefficient the carriers' own sign, so they have no power factor."]}, "run_times": {"this_property": ["r²SCAN+SOC single point with band energies, 11 runs (10 atoms, 196 k-points): from 13 s (bands at 6 k-points) to 52 s (bands at 88 k-points) on 16 vCPUs (AMD EPYC), summing to 6.3 min.", "Gaussian-process model of a hybrid's correction to the bands, 4 runs: 1 s each on 4 vCPUs (Intel Xeon), summing to 4 s.", "HSE06+SOC single point with band energies, 3 runs (10 atoms, 16 k-points, light settings): from 7.5 min (bands at 12 k-points) to 13 min (bands at 18 k-points) on 16 vCPUs (AMD EPYC), summing to 31 min.", "BoltzTraP2, band interpolation and Boltzmann transport (10 atoms, 11 bands, 611 irreducible k-points): 11 s on 4 vCPUs (Intel Xeon).", "BoltzTraP2, band interpolation and search for valleys (10 atoms, 11 bands, 611 irreducible k-points): 8 s on 4 vCPUs (Intel Xeon).", "Together these used 9.9 vCPU-hours."]}}